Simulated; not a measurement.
{"formula": "AgHf(BO3)2", "space_group": "C2/c", "property": "band gap", "method": {"name": "HSE06, without phonons or spin–orbit coupling, but for the values that name the coupling", "program": "dft", "known_error": "We have no test on such magnets, and in our tests on 44 magnetic insulators of 3d metals HSE06 missed the measured gap by 0.7 eV on average."}, "notes": ["Whether the gap is direct is judged in the zone of the magnetic cell, which is twice as large as the crystal's primitive cell and folds its bands.", "That is with the moments along c, and is only an estimate, since a magnet's band edges may be other states in the two methods.", "The remaining notes are on the crystal's structure and ground state.", "r²SCAN can choose the wrong magnetic order, or give one to a crystal that really has none."], "values": {"band_gap_eV": 1.82, "gap_type": "indirect", "least_direct_gap_eV": 1.89, "band_gap_with_spin_orbit_eV": 1.81, "sizes_of_the_largest_moments_within_atomic_spheres_μB": {"Ag": 0.49}}, "structure": {"cell": {"a": 7.279, "b": 9.804, "c": 6.509, "beta": 109.4}, "sites": [["Ag", "4e", 0, 0.0906, 0.25], ["Hf", "4e", 0, 0.5672, 0.25], ["B", "8f", 0.2429, 0.3395, 0.254], ["O", "8f", 0.0877, 0.3974, 0.0915], ["O", "8f", 0.1767, 0.0672, 0.5843], ["O", "8f", 0.2082, 0.2927, 0.7563]], "relaxed_in": "r²SCAN", "starting_structure": "a calculated one from the Alexandria database"}, "ground_state": {"method": "r²SCAN", "program": "dft", "energy_above_hull_meV_per_atom": 95, "band_gap_eV": 0.56, "band_gap_with_spin_orbit_eV": 0.56, "magnetic_order": "antiferromagnetic"}, "notes_on_the_results": {"notes": ["The gap with spin–orbit coupling is HSE06's, less the 0.01 eV that the coupling takes from the gap in r²SCAN on this structure."]}, "run_times": {"this_property": ["HSE06 single point with band energies (40 atoms, 20 k-points, bands at 9 k-points, spin-polarised): 83 s on 32 vCPUs (AMD EPYC)."]}}